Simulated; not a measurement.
{"formula": "LaNi4Zn", "space_group": "Cmmm", "property": "orbital make-up of the electronic states", "method": {"name": "r²SCAN, with Löwdin's projections of the states", "program": "our DFT code", "known_error": "In our tests on 61 crystals, our DFT code and VASP agreed within 0.05 eV on a centre and 1 point on a share nine times in ten, but another choice of orbitals often changes a share by 10 to 60% of itself, and typically moves a centre by 0.1 eV, or by 0.3 for an early metal's d and 0.7 for a metal's p."}, "notes": ["Our DFT code projects the states on free atoms' orbitals, made orthogonal by Löwdin's method, and our own script averages over energy, so counts and shares are approximate.", "A shell's centre is the mean energy of the middle 80% of its filled states, over all its element's atoms, and its marks are the means around their 10% and 90% points. Its count includes its share of the bonds, so a formally empty shell has one too.", "In our tests against measurement (in arXiv:1505.05245 and arXiv:2007.11150), r²SCAN put the d states of Zn and Cd 1.6 to 3.2 eV too high.", "Energies are from the Fermi level, and states are counted down to −12 eV, or −17 for La 5d and Zn 3d. A shell may have gaps between its marks, so its centre is a mean and needn't be a level. Weight in a distant band can pull a mark far out, and the centre too.", "Densities of states are of both spins, and are converged to about 5%, except beside narrow peaks and in dips. Those at the Fermi level are averaged over about 0.1 eV, so beside a steep edge they take in its tail.", "The rest of the states lies in shells that aren't named, such as most elements' outer s, or in no orbital, as between the atoms. Most metals' empty p shells aren't projected on, so their neighbours' counts and shares take in part of that weight.", "The d shell of La is wide enough to take in part of the neighbours' states, so its weight in the filled states and at the Fermi level can be too high.", "The f shell of La is empty in the free atom, so its count is mixed in from other states, and its weight in the filled states and at the Fermi level depends much on the projection."], "structure": {"cell": {"a": 5.021, "b": 8.618, "c": 4.017}, "sites": [["La", "2a", 0, 0, 0], ["Ni", "4f", 0.25, 0.25, 0.5], ["Ni", "4i", 0, 0.3231, 0], ["Zn", "2c", 0.5, 0, 0.5]], "relaxed_in": "r²SCAN", "starting_structure": "a guess, made by putting other elements into another crystal's structure, and relaxing or resizing it with learned potentials"}, "values": {"filled_shells": {"La 5d": {"electrons_per_atom": 2.6, "centre_eV": -2.8, "lower_mark_eV": -5.6, "upper_mark_eV": -0.7}, "La 4f": {"electrons_per_atom": 0.3, "centre_eV": -1.76, "lower_mark_eV": -3.6, "upper_mark_eV": -0.5}, "Ni 3d": {"electrons_per_atom": 8.9, "centre_eV": -1.68, "lower_mark_eV": -3.1, "upper_mark_eV": -0.6}, "Zn 3d": {"electrons_per_atom": 9.9, "centre_eV": -7.32, "lower_mark_eV": -7.4, "upper_mark_eV": -7.1}}, "states_at_the_fermi_level_per_eV_per_atom": 0.64, "mean_states_per_eV_per_atom_in_ranges_from_the_fermi_level": {"−1.5 to 0 eV": 1.86, "−0.3 to 0 eV": 0.76, "0 to 0.3 eV": 0.5, "0 to 1.5 eV": 0.58}, "shares_at_the_fermi_level_percent": {"Ni 3d": 70, "La 5d": 10, "La 4f": 1, "the rest": 19}, "states_at_the_fermi_level_per_eV_per_atom_of_its_element": {"La 5d": 0.37, "La 4f": 0.049, "Ni 3d": 0.68, "Zn 3d": 0.013}}, "ground_state": {"method": "r²SCAN", "program": "our DFT code", "energy_above_hull_meV_per_atom": 0, "magnetic_order": "none"}, "notes_on_the_results": {"notes": ["Within 1.5 eV of the Fermi level the density of states, per eV and atom and averaged over about 0.1 eV, is highest (3.67) at −0.80 eV. It stays above half of that from −1.13 to −0.48 eV. Within 1.5 eV of the Fermi level it is lowest (0.31) at +0.35 eV."]}, "run_times": {"this_property": ["Our DFT code, r²SCAN single point with density of states (6 atoms, 576 k-points, 3,600-point k-mesh for the density of states): 19 s on 16 vCPUs (AMD EPYC)."]}}